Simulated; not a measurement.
{"material": "amorphous Sb₄₃Si₂₀Te₃₇", "family": "selector and phase-change alloys", "design": {"base": "Sb", "second": "Si", "second_percent": 20, "third": "Te", "third_percent": 37, "fourth": null, "fourth_percent": 0}, "nominal_atomic_percent": {"Sb": 43.0, "Si": 20.0, "Te": 37.0}, "method": "One cell of this glass, which learned potentials quenched from the melt and DFT then relaxed. One cell's values scatter about the glass's. The melts were cooled under a load, which was chosen to bring six trial glasses near their measured densities. So fast a quench leaves more disorder than a real glass has, and the composition may really crystallise or unmix. VASP then calculated the cells in r²SCAN+rVV10 at one k-point, without spin. A cell counts as relaxed if no force is over 0.15 eV/Å. A learned potential proposes how the ions follow a strain or a field, and directions in which it slides are pinned. That can leave one cell's modulus a fifth too high. The moduli are Voigt's averages, an upper bound. Neighbours are counted within 0.4 Å of the sum of their covalent radii but not across four-membered rings, and their means are over the atoms. The mean bond length averages each kind of bond's median. The formation energy is from the elements' crystals and molecules, whose runs had their own cutoff and k-meshes, with no correction. The electrons' responses are plain r²SCAN's. The spectrum is of independent electrons on a finer mesh, with the empty bands raised by HSE06's shift. Tauc's line is fitted where α is 100,000 to 400,000 per cm. The index is at 1550 nm, from that spectrum alone. The index leaves out the defects' absorption, below the Tauc gap or under 0.25 eV in r²SCAN. A nearly gapless cell's index can be a fifth from the others'.", "check_against_measurements": {"summary": "Against measurements on chalcogenide films and glasses, this method's mean error, and its root-mean-square error in a change, were: density 3% low and 4% (32 cases, and 1 with no value); Young's modulus 14% low and 20% (32 cases); index 7% high and 11% (18 cases); dielectric constant κ 4% high and 24% (8 cases, and 2 with no value); Tauc gap 22% low and 29% (27 cases). Over amorphous materials of all sorts, they were 1% high and 2% for 50 bond lengths, and 1% high and 13% for 53 coordination numbers. Between like materials the Tauc gap did no better than predicting no change. There were too few cases to judge dielectric constant κ. No formation energy or thermal conductivity was compared.", "properties": {"density": {"bar": "met", "least_change_taken_as_resolved": "10%"}, "Young's modulus": {"bar": "missed, with an error in a change of 20%, against a bar of 13% and 44% for predicting no change", "least_change_taken_as_resolved": "22%"}, "refractive index": {"bar": "missed, with an error in a change of 11%, against a bar of 3.5% and 22% for predicting no change", "least_change_taken_as_resolved": "13%"}, "mean bond length": {"bar": "missed, with an error in a change of 2.7% among films, against a bar of 2% and 22% for predicting no change", "least_change_taken_as_resolved": "4%"}, "mean coordination number": {"bar": "missed, with an error in a change of 13% (15% among films), against a bar of 10% and 69% for predicting no change", "least_change_taken_as_resolved": "17%"}}, "failed": {"Tauc gap, between like materials": "an error in a change of 29%, against a bar of 9% and 24% for predicting no change"}}, "atoms_in_the_cell": {"Sb": 42, "Si": 20, "Te": 36}, "density_g_per_cm3": 5.237, "youngs_modulus_gpa": 22.033, "mean_coordination": 2.857, "mean_bond_length_angstrom": 2.717, "formation_energy_ev_per_atom": 0.073, "refractive_index": 4.764, "tauc_gap_ev": 0.276, "bulk_modulus_gpa": 15.866, "shear_modulus_gpa": 8.684, "hse06_gap_between_levels_at_gamma_ev": 0.623, "failures": ["It gave no response to a field. The electrons didn't reach self-consistency."], "structure_from_the_learned_potential": {"cubic_cell_side_angstrom": 14.706, "positions_angstrom": {"Sb": [[11.49, 13.251, 6.192], [0.34, 10.529, 5.082], [11.51, 6.414, 14.002], [14.014, 0.877, 12.05], [3.38, 2.875, 2.004], [7.455, 12.351, 5.518], [12.005, 5.255, 9.254], [0.114, 10.77, 8.763], [0.87, 7.064, 9.027], [0.167, 2.095, 9.51], [9.114, 14.051, 11.296], [2.008, 14.225, 13.017], [6.204, 13.168, 9.314], [4.115, 13.195, 7.274], [9.332, 10.327, 8.545], [14.508, 4.934, 10.716], [0.138, 13.755, 8.327], [0.427, 3.046, 13.597], [1.349, 6.587, 4.782], [4.419, 11.447, 11.131], [12.09, 2.299, 8.868], [8.306, 1.994, 10.281], [5.534, 1.141, 10.081], [12.767, 2.161, 6.045], [3.4, 8.371, 6.072], [3.13, 2.103, 13.899], [11.944, 11.553, 8.45], [12.266, 5.3, 3.365], [11.026, 4.495, 5.84], [8.837, 13.435, 7.786], [11.831, 13.846, 10.259], [3.049, 8.769, 11.32], [0.046, 8.511, 3.071], [10.074, 7.669, 7.456], [0.768, 6.892, 12.79], [4.068, 12.423, 13.867], [6.412, 6.748, 6.498], [11.944, 8.147, 3.655], [13.227, 8.706, 13.07], [14.024, 5.975, 6.856], [0.277, 11.19, 11.635], [13.929, 12.675, 3.572]], "Si": [[4.086, 8.291, 13.626], [2.995, 5.334, 1.131], [7.478, 14.66, 0.55], [8.515, 7.594, 11.639], [10.184, 0.806, 13.196], [7.771, 7.592, 13.894], [7.298, 0.029, 4.47], [0.363, 14.06, 0.273], [11.251, 14.368, 0.214], [9.28, 3.459, 4.177], [3.946, 9.315, 2.241], [6.795, 7.089, 10.047], [10.034, 9.307, 10.865], [4.478, 6.771, 10.446], [13.045, 12.941, 14.41], [4.325, 5.965, 13.999], [12.699, 12.244, 12.154], [6.718, 1.713, 6.022], [6.179, 9.257, 14.051], [14.518, 1.553, 0.897]], "Te": [[7.591, 5.145, 8.631], [10.014, 11.428, 4.669], [12.806, 10.957, 1.262], [3.405, 5.952, 8.257], [3.069, 10.476, 8.086], [8.605, 7.79, 5.05], [3.259, 10.696, 4.278], [9.722, 4.888, 2.178], [8.857, 1.673, 7.471], [3.867, 4.727, 11.826], [6.81, 3.858, 4.683], [9.296, 12.979, 1.09], [10.563, 10.896, 12.756], [9.942, 5.461, 11.779], [1.021, 14.197, 5.753], [5.785, 0.014, 2.434], [0.55, 3.374, 6.582], [0.808, 2.46, 3.015], [6.98, 10.63, 12.111], [1.656, 13.002, 2.115], [4.605, 1.722, 7.342], [12.501, 8.757, 6.399], [0.537, 5.837, 0.775], [12.366, 8.374, 10.341], [8.444, 2.137, 14.455], [6.708, 5.448, 14.696], [2.359, 9.525, 0.304], [9.754, 8.227, 0.579], [11.735, 2.586, 12.355], [2.66, 13.937, 9.593], [4.145, 6.853, 2.922], [6.433, 8.973, 8.388], [9.6, 0.926, 3.906], [12.127, 1.523, 1.71], [5.977, 14.445, 13.238], [6.232, 10.287, 1.671]]}}, "structure_relaxed_by_dft": {"cubic_cell_side_angstrom": 14.822, "positions_angstrom": {"Sb": [[11.62, 13.361, 6.239], [14.57, 11.074, 5.372], [11.824, 6.395, 14.075], [14.005, 1.055, 12.222], [3.598, 2.894, 1.734], [7.522, 12.458, 5.661], [11.853, 5.348, 9.215], [14.668, 11.071, 8.976], [0.809, 7.063, 9.217], [0.175, 2.431, 9.851], [9.19, 14.225, 11.546], [1.824, 14.168, 13.008], [6.222, 13.094, 9.336], [4.141, 13.128, 7.316], [9.38, 10.264, 8.539], [14.319, 5.089, 10.989], [0.067, 13.905, 8.107], [0.346, 3.104, 13.905], [1.341, 6.916, 4.872], [4.377, 11.524, 11.409], [12.225, 2.427, 9.062], [8.242, 1.982, 10.467], [5.54, 0.955, 10.127], [12.918, 2.292, 6.251], [3.537, 8.586, 5.988], [2.99, 2.06, 13.848], [11.897, 11.756, 8.628], [12.461, 5.367, 3.214], [11.249, 4.649, 5.792], [8.878, 13.441, 7.966], [11.931, 14.022, 10.493], [3.132, 8.8, 11.389], [0.287, 9.037, 3.295], [10.002, 7.633, 7.219], [0.888, 6.917, 12.978], [3.94, 12.519, 14.166], [6.324, 6.952, 6.453], [12.308, 8.258, 3.53], [13.396, 8.694, 13.175], [14.221, 6.084, 6.874], [0.209, 11.405, 11.813], [13.533, 12.838, 3.394]], "Si": [[4.272, 8.322, 13.652], [3.147, 5.438, 1.096], [7.466, 14.708, 0.713], [8.665, 7.567, 11.577], [10.202, 0.89, 13.454], [7.968, 7.553, 13.826], [7.402, 0.054, 4.661], [0.266, 14.046, 0.242], [11.297, 14.558, 0.322], [9.455, 3.457, 4.247], [4.387, 9.252, 2.211], [6.881, 7.123, 10.047], [10.128, 9.332, 10.884], [4.567, 6.802, 10.494], [12.989, 13.077, 14.532], [4.435, 5.992, 14.009], [12.663, 12.319, 12.329], [6.891, 1.767, 6.22], [6.405, 9.251, 13.989], [14.718, 1.432, 0.995]], "Te": [[7.661, 5.261, 8.526], [10.091, 11.571, 4.746], [12.587, 11.083, 1.265], [3.327, 5.995, 8.371], [2.846, 10.581, 7.898], [8.41, 8.082, 4.931], [3.8, 10.724, 4.138], [9.793, 4.954, 2.263], [9.003, 1.609, 7.722], [3.882, 4.764, 11.865], [7.017, 3.868, 4.806], [9.367, 13.081, 1.135], [10.549, 10.894, 12.833], [10.082, 5.433, 11.611], [1.101, 13.669, 5.487], [5.835, 14.757, 2.655], [0.611, 3.483, 6.584], [1.183, 2.233, 3.015], [7.028, 10.771, 12.085], [1.362, 12.728, 2.061], [4.787, 1.971, 7.547], [12.458, 8.747, 6.352], [0.649, 6.005, 0.911], [12.491, 8.474, 10.44], [8.452, 2.107, 0.008], [6.848, 5.372, 14.463], [2.651, 9.478, 0.384], [9.905, 8.076, 0.519], [11.731, 2.73, 12.707], [2.547, 14.117, 9.417], [4.529, 6.788, 2.86], [6.411, 9.045, 8.457], [9.725, 0.884, 4.086], [12.319, 1.515, 1.867], [5.889, 14.546, 13.556], [6.578, 10.285, 1.458]]}}, "run_times": ["melt and quench on a learned NEP in LAMMPS, and an anneal on PET-MAD-S 1.6, 6 runs (98 to 102 atoms): 706 to 935 s each on 4 vCPUs (AMD EPYC, Intel Xeon).", "r²SCAN+rVV10 relaxation in VASP, 6 runs (98 to 102 atoms): 685 to 1,227 s each on 16 vCPUs (AMD EPYC, Intel Xeon).", "r²SCAN response to a field in VASP, with no result: 10,847 s on 16 vCPUs (AMD EPYC).", "r²SCAN+rVV10 elastic constants in VASP, 6 runs (98 to 102 atoms): 789 to 2,155 s each on 16 vCPUs (AMD EPYC, Intel Xeon).", "HSE06 levels in VASP, 4 runs (98 to 102 atoms): 169 to 206 s each on 16 vCPUs (AMD EPYC).", "r²SCAN optical spectrum in VASP, 4 runs (98 to 102 atoms): 532 to 1,103 s each on 16 vCPUs (AMD EPYC).", "r²SCAN response to a field in VASP, 3 runs (98 to 102 atoms): 3,504 to 6,150 s each on 16 vCPUs (AMD EPYC, Intel Xeon).", "r²SCAN+rVV10 force constants in VASP (102 atoms): 505 s on 16 vCPUs (AMD EPYC)."]}